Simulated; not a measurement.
{"fragment": "H2", "formula": "H2", "face": "RuAl(100)", "about": "Part of a network of reactions for the thermal atomic layer deposition of RuAl on itself. The slab was cut from the crystal at rev-vdW-DF2's lattice (a = 2.993 Å), and is 8.8 Å thick, with its lowest 57% of atoms held and Al outermost. In rev-vdW-DF2 it had the lowest surface energy of 8 endings of 5 low-index faces that aren't polar, each in its smallest cell, at chemical potentials midway between those of the film's equilibria with its two neighbouring solids. In rev-vdW-DF2's tests of this slab with Cl, CO and an adatom, a finer k-mesh than the energies' moved an energy of adsorption by up to 0.02 eV (0.9%), a wider cell (where the site was the same) by 0.02 eV (0.9%), and more held layers by 0.02 eV (1.2%), where the percentages are of those energies' mean size.", "method": "Plane-wave PAW DFT. rev-vdW-DF2 made the structures and vibrations, from starts that learned potentials proposed, and r²SCAN+rVV10, optB88-vdW and RPBE are single points on those structures. optB88-vdW is close kin to rev-vdW-DF2, so their agreement shows little, and RPBE has no dispersion, so it binds large fragments too weakly. A star marks what is adsorbed. Each fragment is alone in its cell on a clean face, where a film that grows is crowded and rough. Energies are electronic, with no zero-point energy unless they say so. The slab is Al48Ru36, with its lowest 48 atoms held, in a cell of 1.07 nm² by 25 Å, with a dipole correction. Its k-mesh is 2×2 shifted for structures and 3×3 for energies, which are extrapolated from a Gaussian smearing of 0.2 eV. Each energy had a search for lower electronic states. rev-vdW-DF2's also tested for a magnet, and the other methods have spin only where it found one. Free molecules and solids were relaxed in rev-vdW-DF2 too, in cells and meshes of their own, and each method has one cutoff for them and the slab. Atoms count as bonded within 1.22 times the sum of their covalent radii plus 0.1 Å, and hollows of different stacking aren't told apart. Wavenumbers are with the slab held still, so by the reduced mass the stretch of a bond to one of its atoms is too low, by up to about half where that atom is much the lighter.", "search": "The learned potential PET-MAD relaxed 40 starts, which were made by bringing the free molecule down onto the face, so a form that lies behind a barrier isn't among them. It then tried 16 changes to the lowest. Another learned potential relaxed 48 more starts. DFT relaxed 5 of the proposed structures.", "known_errors": ["Against 9 binding energies of H, O and small molecules on Ru, Rh and Ir, derived from measurements, the mean absolute error was 0.33 eV (29% of the mean size) in rev-vdW-DF2, 0.49 (43%) in r²SCAN+rVV10, 0.33 (29%) in optB88-vdW and 0.29 (25%) in RPBE. In rev-vdW-DF2, all of them were too strong. RPBE's error is mostly that of NH₃ and two alkanes, which it binds too weakly or not at all. In rev-vdW-DF2, 7 differences between them of over 0.2 eV (0.61 on average) were 25% off, and 100% had the right sign. So rev-vdW-DF2 missed our pass mark (0.2 eV and 25%, with differences under 50% off and 85% right in sign). Trends between faces are barely tested. No measured case had a halogen, a precursor or a large ligand, or was on Mo or a compound.", "A random 75 early fragments were searched again, about three times as hard and from another seed. In rev-vdW-DF2 that found a state over 0.1 eV lower (3% of a mean formation energy) in 6 of them, by at most 0.8 eV. The larger ones among them had had about 50 to 65 starts on PET-MAD, where later ones have 112."], "adsorption_energy_eV": {"reaction": "H2(g) → H2*", "rev-vdW-DF2": -0.05, "r²SCAN+rVV10": -0.04, "optB88-vdW": -0.06, "RPBE": 0.01, "range": "0.07 eV, of values near zero (0.02 eV without RPBE)", "signs": "too near zero to tell"}, "desorption": {"about": "Whole, by detailed balance with an ideal gas, assuming that every collision sticks with no barrier, on 15 sites a nm². It may react sooner. The adsorbate's atoms vibrate harmonically on a rigid slab, with imaginary modes and those under 50 cm⁻¹ raised to that, which understates the entropy of what is loosely bound.", "°C": [200, 300, 400], "rev-vdW-DF2_zero_point_change_on_adsorbing_eV": 0.03, "free_energy_of_adsorption_at_10_Pa_eV": {"optB88-vdW": [0.65, 0.78, 0.91]}, "log10_rate_constant_per_s": {"optB88-vdW": [11.6, 11.6, 11.5]}, "unbound_at_this_structure_or_too_weakly_bound_for_a_rate_in": ["rev-vdW-DF2", "r²SCAN+rVV10", "RPBE"]}, "in_rev-vdW-DF2": {"bonded": "no bond to the slab", "bonds_to_the_slab_Å": "none, and the nearest contact is 3.30 Å", "own_bonds_Å": {"H1–H2": 0.75}, "bader_charge_e": -0.02, "bader_charges_e": {"H1": -0.02, "H2": -0.0}, "work_function_eV": {"clean": 3.36, "with_it": 3.35}, "largest_move_of_a_slab_atom_Å": 0.0, "wavenumbers_cm-1": "74 79 104 137 158 4250", "structure_Å": "H1 0.00 0.00 3.08; H2 -0.42 -0.06 3.70"}, "run_times": ["a search for a fragment's poses with the learned potential PET-MAD (86 atoms): 145 s on 16 vCPUs (AMD EPYC).", "relaxations with a learned potential, and not DFT (86 atoms): 3 s on one shared H100.", "rev-vdW-DF2 relaxation of a slab, 6 runs (84 to 86 atoms): 28 to 96 s each on 16 vCPUs (AMD EPYC).", "rev-vdW-DF2 single point on a slab, with a search for lower electronic states, 3 runs (84 to 86 atoms): 19 to 251 s each on 16 vCPUs (AMD EPYC).", "r²SCAN+rVV10 single point on a slab, with a search for lower electronic states, 2 runs (84 to 86 atoms): 89 to 121 s each on 16 vCPUs (AMD EPYC).", "optB88-vdW single point on a slab, with a search for lower electronic states, 2 runs (84 to 86 atoms): 42 to 45 s each on 16 vCPUs (AMD EPYC).", "RPBE single point on a slab, with a search for lower electronic states, 2 runs (84 to 86 atoms): 20 to 21 s each on 16 vCPUs (AMD EPYC).", "rev-vdW-DF2 force constants of an adsorbate by finite differences in the DFT code (86 atoms): 153 s on 16 vCPUs (AMD EPYC)."]}